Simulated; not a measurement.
{"formula": "Na2Lu2B2TeO10", "space_group": "P2_1/c", "property": "electronic permittivity and Born charges", "method": {"name": "HSE06 perturbation theory, with the ions held, on the structure from r²SCAN", "program": "dft", "known_error": "In our tests of HSE06 on 19 crystals without moments, the electronic permittivity was typically 2% from the measured one, and at worst 35% too low."}, "notes": ["The indices and the reflectance, at normal incidence, hold well below the gap and above the vibrations, and the polarisability is by Clausius and Mossotti's relation. A single permittivity is a mean over directions, and the single index and the reflectance follow from the mean electronic permittivity. The principal indices are listed lowest first, and the birefringence is their spread.", "Tensors have x along a and y in the plane of a and b, and a Born tensor is that of the atom at its site's listed position, with a row for each direction of the field. An element's sites are numbered in the structure's order.", "The structure's stability wasn't tested in HSE06.", "The values leave out spin–orbit coupling.", "The remaining notes are on the crystal's structure and ground state.", "The gap in r²SCAN is typically 20 to 30% too narrow, by our tests."], "values": {"electronic_permittivity": 3.09, "refractive_index": 1.76, "principal_refractive_indices": [1.748, 1.757, 1.771], "birefringence": 0.022, "reflectance_below_the_gap": 0.076, "electronic_polarisability_Å3_per_formula_unit": 19.4, "electronic_permittivity_tensor": [[3.07, 0, 0.02], [0, 3.09, 0], [0.02, 0, 3.13]], "born_charges_e": [{"site": "Na", "mean": 1.14, "tensor": [[1.25, -0.01, -0.01], [0.03, 1.08, 0.04], [-0.03, -0.01, 1.1]]}, {"site": "Lu", "mean": 3.71, "tensor": [[3.59, 0.04, -0.35], [-0.13, 3.79, 0.06], [-0.05, 0.02, 3.75]]}, {"site": "B", "mean": 2.25, "tensor": [[2.74, 1.15, 0.4], [0.75, 1.31, 0.41], [-0.21, 0.37, 2.71]]}, {"site": "Te", "mean": 4.95, "tensor": [[4.27, -0.27, 0.24], [-0.23, 5.22, 0.03], [0.24, 0.12, 5.35]]}, {"site": "O1", "mean": -1.99, "tensor": [[-1.24, 0.08, 0.21], [0.2, -2.29, 0.24], [0.09, 0.32, -2.45]]}, {"site": "O2", "mean": -1.94, "tensor": [[-1.46, -0.34, 0.37], [-0.24, -2.11, 0.2], [0.39, 0.24, -2.26]]}, {"site": "O3", "mean": -1.9, "tensor": [[-2.39, -0.14, 0.42], [-0.15, -1.74, 0.18], [0.47, 0.23, -1.58]]}, {"site": "O4", "mean": -1.77, "tensor": [[-1.59, -0.26, -0.59], [-0.19, -1.2, -0.43], [-0.3, -0.42, -2.53]]}, {"site": "O5", "mean": -1.97, "tensor": [[-3.04, 0.67, -0.57], [0.55, -1.44, 0.24], [-0.48, 0.21, -1.42]]}]}, "structure": {"cell": {"a": 6.245, "b": 9.818, "c": 6.652, "beta": 103.54}, "sites": [["Na", "4e", 0.4158, 0.1109, 0.8307], ["Lu", "4e", 0.1265, 0.6663, 0.0225], ["B", "4e", 0.3378, 0.1, 0.3727], ["Te", "2a", 0, 0, 0], ["O", "4e", 0.0041, 0.1519, 0.8211], ["O", "4e", 0.1628, 0.6166, 0.3623], ["O", "4e", 0.1964, 0.0612, 0.4911], ["O", "4e", 0.2919, 0.063, 0.1616], ["O", "4e", 0.4774, 0.6718, 0.0516]], "relaxed_in": "r²SCAN", "starting_structure": "a measured one from the Crystallography Open Database"}, "ground_state": {"method": "r²SCAN", "program": "dft", "energy_above_hull_meV_per_atom": 0, "magnetic_order": "none"}, "run_times": {"this_property": ["HSE06 single point (34 atoms, 8 k-points): 34 s on 16 vCPUs (Intel Xeon).", "HSE06 DFPT permittivity and Born charges with their ground state (34 atoms, 8 k-points, further k-points of its own for the field's response): 2.0 min on 16 vCPUs (Intel Xeon).", "Together these used 41 vCPU-minutes."]}}